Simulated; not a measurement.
{"formula": "LiIrF5", "space_group": "C2/c", "property": "effective masses", "method": {"name": "r²SCAN without spin–orbit coupling or phonons, as the bare bands' conductivity masses, averaged over each edge's carriers at 300 K", "program": "The DFT code and BoltzTraP2 26.3.1"}, "notes": ["A carrier's mass is the harmonic mean over directions.", "The distance to the next band is the least at one k-point, among the states within 0.1 eV of the edge.", "Spin–orbit coupling on its heavy atoms can change the masses markedly.", "The moments are held in their order, which a real crystal may have lost at 300 K. Another order, even of nearly the same energy, can halve or double a heavy mass.", "Values are capped at 50 mₑ. A heavier mass is only rough, and the interpolation's noise can make it far too light.", "The remaining notes are on the crystal's structure and ground state.", "The magnetic orders were compared without spin–orbit coupling, which is strong on Ir, and can change which is lowest.", "r²SCAN can choose the wrong magnetic order, or give one to a crystal that really has none."], "caution": "Some of these results are doubtful; see the notes after them.", "values": {"electron_mass_mₑ": 26, "electron_masses_by_direction_mₑ": {"along [101]": 14, "along b": 24, "at 7° from [10−1]": "over 50"}, "electron_density_of_states_mass_mₑ": 19, "effective_density_of_conduction_states_at_300_K_per_cm3": 2e+21, "distance_to_the_next_conduction_band_of_its_spin_eV": 0.0, "hole_mass_mₑ": 5.2, "hole_masses_by_direction_mₑ": {"along c": 1.8, "normal to the bc plane": "over 50", "along b": "over 50"}, "hole_density_of_states_mass_mₑ": 17, "effective_density_of_valence_states_at_300_K_per_cm3": 1.7e+21, "distance_to_the_next_valence_band_of_its_spin_eV": 0.0}, "structure": {"cell": {"a": 8.262, "b": 6.572, "c": 7.43, "beta": 116.47}, "sites": [["Li", "4e", 0, 0.4688, 0.25], ["Ir", "4a", 0, 0, 0], ["F", "4e", 0, 0.8871, 0.25], ["F", "8f", 0.0354, 0.2809, 0.4574], ["F", "8f", 0.2449, 0.4556, 0.8582]], "relaxed_in": "r²SCAN", "starting_structure": "a calculated one from the Alexandria database"}, "ground_state": {"method": "r²SCAN", "program": "dft", "energy_above_hull_meV_per_atom": 18, "magnetic_order": "antiferromagnetic"}, "notes_on_the_results": {"notes": ["Electrons: 14.0 mₑ along [101], 23.8 along b and over 1700 at 7° from [10−1], with a harmonic mean of 26.3. Their density-of-states mass, with all bands and valleys, is 18.5 mₑ. At the edge's own wavevector, the next band of its spin lies 0.13 eV higher. Among the states within 0.1 eV of the edge, that vertical distance falls to zero.", "Holes: 1.76 mₑ along c, 120 normal to the bc plane and 250 along b, with a harmonic mean of 5.17. Their density-of-states mass, with all bands and valleys, is 16.6 mₑ. At the edge's own wavevector, the next band of its spin lies 0.01 eV lower. Among the states within 0.1 eV of the edge, that vertical distance falls to zero.", "The gap of these bands, 0.70 eV, is well under HSE06's, 2.31, so their edges may be other states than the real ones, or have other shapes.", "The magnetic cell is twice as large as the crystal's primitive cell. That folds the bands, so the next band can be the same one, brought from another wavevector.", "The remaining notes are on the crystal's structure and ground state.", "Without a U, the gap in r²SCAN of a compound with moments on an open d shell can be several times too narrow."], "on_the_method": {"known_error": "We have no test on magnets or on bands as narrow as its electrons' and holes', whose masses depend strongly on the functional, and whose real carriers often hop as small polarons."}}, "run_times": {"this_property": ["r²SCAN single point with band energies, 6 runs (28 atoms, 120 k-points, spin-polarised): from 20 s (bands at 8 k-points) to 1.7 min (bands at 288 k-points) on 16 vCPUs (Intel Xeon), summing to 6.2 min.", "BoltzTraP2, band interpolation and Boltzmann transport (28 atoms, 16 bands, 312 irreducible k-points): 6 s on 4 vCPUs (AMD EPYC).", "Together these used 99 vCPU-minutes."]}}